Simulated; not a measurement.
{"formula": "YVMnSi2", "space_group": "I-4m2", "property": "electric field gradients and quadrupole couplings", "method": {"name": "r²SCAN", "program": "dft", "known_error": "In our tests on 74 crystals, none a known magnet or with a U, 83 quadrupole couplings lay typically 10% from the measured ones, but small ones can be far off, and in four salts with nearly degenerate d orbitals Fe's Mössbauer splittings were mostly 1.6 to 3 times too large."}, "notes": ["The gradients are for atoms at rest. Vzz is the tensor's principal value of largest size. A coupling is the size of eQVzz/h, for the isotope's tabulated quadrupole moment Q (Stone, IAEA, INDC(NDS)-0833, 2021).", "The gradients are those of the magnetic state, whose order, uneven filling of the orbitals or slight distortion can give a site a gradient or an asymmetry that the structure's symmetry forbids. Where it makes a site's atoms differ, the largest is given. An NQR line leaves out the hyperfine field of that order, which would split it.", "The remaining notes are on the crystal's structure and ground state.", "r²SCAN can give a metal moments that are too large, or that the real one lacks, and can choose the wrong order."], "caution": "Some of these results are doubtful; see the notes after them.", "values": {"sites": {"Y": {"Vzz_1e21_V_per_m2": -2.65, "asymmetry": 0.0}, "V": {"Vzz_1e21_V_per_m2": -0.57, "asymmetry": 0.0, "Vzz_axis": "along c", "isotope": "51V", "quadrupole_coupling_size_MHz": 0.718, "highest_NQR_line_MHz": 0.154}, "Mn": {"Vzz_1e21_V_per_m2": 2.9, "asymmetry": 0.0, "isotope": "55Mn", "quadrupole_coupling_size_MHz": 23.2, "highest_NQR_line_MHz": 6.95}, "Si": {"Vzz_1e21_V_per_m2": -2.09, "asymmetry": 0.99}}}, "structure": {"cell": {"a": 3.959, "c": 10.742}, "sites": [["Y", "2a", 0, 0, 0], ["V", "2c", 0, 0.5, 0.25], ["Mn", "2d", 0, 0.5, 0.75], ["Si", "4e", 0, 0, 0.3886]], "relaxed_in": "r²SCAN", "starting_structure": "a calculated one from the Alexandria database"}, "ground_state": {"method": "r²SCAN", "program": "dft", "energy_above_hull_meV_per_atom": 18, "magnetic_order": "ferrimagnetic"}, "notes_on_the_results": {"notes": ["By Löwdin's projections, V's d orbitals hold 3.96 electrons, and dxy + dx²−y² − (dxz + dyz)/2 − dz² is −0.07, with z along the axis of Vzz. These counts move charge from anions to cations, so they compare only between sites with like neighbours, and to about 0.03 electron. A positive imbalance makes Vzz more positive, but uneven p orbitals, which aren't counted, often outweigh it.", "At Y, Mn and Si, a coarser mesh of k-points may change the gradient by up to a quarter, or by 0.04 × 10²¹ V/m² where it is small.", "Where the asymmetry is near 1, Vzz's sign and axis say little."]}, "run_times": {"this_property": ["r²SCAN single point with electric field gradients (5 atoms, 4,500 k-points, spin-polarised): 59 s on 16 vCPUs (AMD EPYC).", "r²SCAN single point with electric field gradients (5 atoms, 2,048 k-points, spin-polarised): 75 s on 4 vCPUs (AMD EPYC).", "r²SCAN single point (5 atoms, 972 k-points, spin-polarised): 54 s on 4 vCPUs (AMD EPYC).", "Together these used 24 vCPU-minutes."]}}